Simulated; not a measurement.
{"formula": "DyAl3Cl12", "space_group": "P3_112", "property": "surface energy and band edges", "of": {"face": "(1 0 -1 2)", "terminations": ["Cl, with Cl at 0.26 Å, Cl at 0.80 Å, AlCl3 at 0.95 Å, AlCl (out of AlCl2) at 1.13 Å, Cl at 1.30 Å, 3 Cl at 1.86 Å, half a plane of Cl at 2.04 Å, DyAlCl3 at 2.49 Å, Al2Cl at 2.74 Å, AlCl (out of AlCl2) at 2.96 Å and Cl at 3.23 Å beneath it as cut", "Cl (out of AlCl2), with half a plane of Cl at 1.00 Å, Al at 1.38 Å, Cl (out of AlCl2) at 1.82 Å, Al at 2.64 Å and 2 Cl at 3.21 Å beneath it as cut"]}, "method": {"name": "r²SCAN+rVV10 on a slab", "program": "our DFT code"}, "notes": ["The cut isn't flat, but goes round some atoms.", "The cut breaks 0.8 Al–Cl (2.15 Å) and 0.8 Dy–Cl (2.86 Å) bonds per nm², for the two new faces together.", "The slab's two sides differ, so its energy and stress are their means, and any pair of numbers is in the order of the terminations.", "The slab is bare and stoichiometric. A learned potential (PET-OMat) chose its cut and starting positions, from which r²SCAN+rVV10 relaxed it, with its middle held.", "The remaining notes are on the crystal's structure and ground state.", "Dy is calculated as trivalent, with its 4f electrons held in the core, so their moment and levels are left out. Its PAW file is pslibrary's, regenerated with an added f projector that was set by agreement with VASP.", "The gap in r²SCAN+rVV10 is usually too narrow, but the 4f levels that are left out, above all Pr's and Tb's, can really lie inside a wide gap, and make the real one narrower still."], "caution": "Some of these results are doubtful; see the notes after them.", "values": {"mean_surface_energy_J_per_m2": null, "ionisation_energy_eV": null, "electron_affinity_eV": null}, "structure": {"cell": {"a": 10.331, "c": 15.305}, "sites": [["Dy", "3a", 0.1689, 0.8311, "1/3"], ["Al", "3b", 0.9286, 0.0714, "5/6"], ["Al", "6c", 0.0305, 0.4434, 0.2653], ["Cl", "6c", 0.0092, 0.1754, 0.5147], ["Cl", "6c", 0.0208, 0.4775, 0.6087], ["Cl", "6c", 0.1589, 0.3401, 0.2846], ["Cl", "6c", 0.1616, 0.5028, 0.8041], ["Cl", "6c", 0.2796, 0.1297, 0.3849], ["Cl", "6c", 0.5007, 0.1808, 0.8753]], "relaxed_in": "r²SCAN+rVV10", "starting_structure": "a measured one from the Crystallography Open Database", "slab": {"atoms": 96, "thickness_A": 11.6, "surface_cell": {"a": 10.33, "b": 23.55, "gamma": 90.0}}}, "ground_state": {"method": "r²SCAN+rVV10", "program": "our DFT code", "energy_above_hull_meV_per_atom": 39, "magnetic_order_without_4f_moments": "none"}, "notes_on_the_results": {"notes": ["More than 3.5 Å below the face, neighbouring atoms move 2.1 Å against each other as the slab relaxes, so it may no longer be a piece of this crystal. So its figures are unreliable, and none is given as a value.", "The remaining notes are on the crystal's structure and ground state.", "Its volume ends 5% smaller than in the measured structure from which it began. The calculation leaves out thermal and zero-point expansion."], "on_the_method": {"known_error": "None applies, since it gives no value."}}, "run_times": {"this_property": ["The learned potential PET-OMat, first guess at the structure, which DFT may not use (48 atoms): 19 s on 4 vCPUs (AMD EPYC).", "The learned potential PET-OMat, screening and relaxations of candidate slabs, 6 runs: from 8 s (at most 128 atoms) to 8.8 min (at most 200 atoms, 8 faces) on 16 vCPUs, summing to 26 min.", "Our DFT code, r²SCAN+rVV10 single point, 19 runs: from 13 s (48 atoms, 10 k-points) to 14 min (144 atoms, 18 k-points, cell with vacuum) on 16 vCPUs, summing to 40 min.", "Our DFT code, r²SCAN+rVV10 relaxation in a fixed cell, 6 runs (cell with vacuum): from 2.0 min (144 atoms, 4 k-points, 8 steps) to 6.1 min (96 atoms, 2 k-points, 9 steps) on 16 vCPUs, summing to 20 min.", "Our DFT code, r²SCAN+rVV10 single point with band energies, 3 runs: from 9 s (48 atoms, 2×2×2 k-mesh, bands at 1 k-point) to 9.7 min (144 atoms, 4 k-points, bands at 14 k-points, cell with vacuum) on 16 vCPUs, summing to 13 min.", "Our DFT code, HSE06 single point, 3 runs: from 94 s (48 atoms, 3 k-points) to 42 min (96 atoms, 2 k-points, cell with vacuum) on 32 vCPUs, summing to 56 min.", "Together these used 56 vCPU-hours.", "These runs were for 6 cuts of its faces together."]}}